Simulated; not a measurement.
{"reaction": "GeCl2(OiPr)2 → GeCl2(OiPr) + OiPr", "what": "Loss of OiPr from dichlorodiisopropoxygermane as a radical, in the gas", "ligands": {"OiPr": "isopropoxo"}, "about": "Each species is calculated as one uncharged molecule in vacuum, in its lowest form found, whatever its form in a real solid, liquid or vapour. Molecules are chosen to fill series, and some have never been made.", "series": ["Loss of OiPr from MCl2(OiPr)2 as a radical, in the gas", "Loss of X from GeCl2X2 as a radical, in the gas", "Loss of OiPr from Ge(OiPr)ₙCl₄₋ₙ as a radical, in the gas"], "method": {"program": "The DFT code, in Gaussian basis sets, with all electrons and scalar relativity (X2C).", "structures": "Shapes, conformers and spins were searched with the learned potential OrbMol-v2. The lowest few of each spin were then relaxed in PBE0-D3(BJ), which also gave the harmonic vibrations. That used x2c-TZVPPall on C and H, and the energies' basis on other atoms.", "energies": "Single points on those structures, each with a search for lower electronic states, in x2c-TZVPPall (quadruple zeta from K on) with added diffuse functions, and with no counterpoise correction. Open shells are unrestricted, and so is a singlet where that lowers it. Each species has the spin that is lowest in ωB97M-V, which is the main method. ωB97M(2) is a double hybrid.", "CCSD(T)": "On restricted Hartree–Fock orbitals, in x2c-TZVPPall, plus MP2's change on going to x2c-QZVPPall with added diffuse functions. Hf to Hg instead have cc-pwCVTZ-PP and cc-pwCVQZ-PP, with core potentials. The valence is correlated, with any shells just under it, and the rest is frozen. It isn't extrapolated to a complete basis.", "thermal_terms": "An ideal gas at 1 bar, of rigid rotors with PBE0-D3(BJ)'s unscaled harmonic vibrations. The entropy of modes under about 100 cm⁻¹ is damped by Grimme's formula. Only one conformer counts, so entropies and free energies of floppy molecules are rough. All the methods share these terms, and the spin–orbit shift.", "charges_and_bond_orders": "Intrinsic charges and spin populations come from the DFT code's own form of intrinsic atomic orbitals, and bond orders are Wiberg–Mayer indices in similar orbitals.", "spin_orbit_coupling": "Only degenerate radicals' first-order lowering is counted, from their PBE0 orbitals, or for a free atom from the DFT code's built-in PBE atom."}, "check_against_measurements": "This reaction counts as unchecked, as the check had too few cases like it. On 36 measured main-group bond enthalpies (nearly all to H, halogens or alkyls, and none of them to Ga or In), ωB97M-V is off by a mean of 10 kJ/mol (3.1%), and passes the marks that were set beforehand.", "check_of_the_search": "Of 139 random reactions that were searched again, with 2.5 times the effort and other random starts, 0 of 263 species and 2 of 32 saddles came out over 4 kJ/mol lower. The largest fall in a barrier was 41 kJ/mol (13%). The reaction enthalpies moved by a mean of 0.1 kJ/mol (0.04%). That leaves out 1 whose repeat hadn't ended.", "products_less_reactants": {"enthalpy_at_298_K_kJ_per_mol": {"ωB97M-V": 365.3, "PBE0-D3(BJ)": 347.0, "r²SCAN-D4": 339.2, "ωB97M(2)": 380.9, "CCSD(T)": 386.4}, "agreement": "The 5 values agree on its sign. They span 47 kJ/mol, or 13% of ωB97M-V's.", "its_parts_kJ_per_mol": {"ωB97M-V electronic energy": 377.2, "spin–orbit shift": 0.0, "PBE0-D3(BJ) zero-point energy": -13.1, "heating to 298 K": 1.1}, "PBE0-D3(BJ)_entropy_at_298_K_J_per_mol_K": 204, "ωB97M-V_Gibbs_energy_at_1_bar_kJ_per_mol": {"298 K": 305, "500 K": 261, "700 K": 218}, "D3(BJ)_dispersion's_part_of_PBE0's_value_kJ_per_mol": 15.7}, "the_broken_bond_in_PBE0-D3(BJ)": {"ligand": "OiPr", "distances_Å": {"Ge–O": 1.742}, "bond_order": 0.8, "relaxed_force_constant_N_per_m": 413, "ligand's_intrinsic_charge_e": -0.38, "ligand's_Bader_charge_e": -0.58, "electronic_energy_to_part_the_unrelaxed_fragments_kJ_per_mol": 371, "their_relaxation_afterwards_kJ_per_mol": {"the rest": -6, "the ligand": -7}}, "ceilings_on_the_rate": {"method": "A rough ceiling, as no path was searched: the equilibrium constant, times the rate at which the two products would rejoin if every collision of hard spheres 5 Å across did so, and at most kT/h. A barrier to rejoining, a change of spin or the need to line up makes the real rate lower, perhaps by powers of ten. It's the forward rate alone, in the high-pressure limit, so a small molecule at a reactor's pressure can be far slower, and a surface far faster. The rates aren't checked against measurements, and an error of 10 kJ/mol changes one 8-fold at 300 °C. The methods share their entropies, whose error can be tenfold too, and isn't in the spread.", "200 °C": {"log10_of_the_rate_per_s": {"ωB97M-V": -19.7, "PBE0-D3(BJ)": -17.7, "r²SCAN-D4": -16.8, "ωB97M(2)": -21.4, "CCSD(T)": -22.1}, "spread_across_methods_in_powers_of_ten": 5.2, "in_ωB97M-V": {"set_by": "the products' parting", "ΔH_kJ_per_mol": 364, "log10_of_the_prefactor_of_exp(−ΔH/RT)_per_s": 20.5}}, "300 °C": {"log10_of_the_rate_per_s": {"ωB97M-V": -12.7, "PBE0-D3(BJ)": -11.0, "r²SCAN-D4": -10.3, "ωB97M(2)": -14.1, "CCSD(T)": -14.6}, "spread_across_methods_in_powers_of_ten": 4.3, "in_ωB97M-V": {"set_by": "the products' parting", "ΔH_kJ_per_mol": 363, "log10_of_the_prefactor_of_exp(−ΔH/RT)_per_s": 20.4}}, "400 °C": {"log10_of_the_rate_per_s": {"ωB97M-V": -7.7, "PBE0-D3(BJ)": -6.3, "r²SCAN-D4": -5.7, "ωB97M(2)": -8.9, "CCSD(T)": -9.3}, "spread_across_methods_in_powers_of_ten": 3.7, "in_ωB97M-V": {"set_by": "the products' parting", "ΔH_kJ_per_mol": 362, "log10_of_the_prefactor_of_exp(−ΔH/RT)_per_s": 20.4}}}, "species": [{"species": "GeCl2(OiPr)2", "name": "dichlorodiisopropoxygermane", "formula": "C6H14Cl2GeO2", "spin": "singlet", "starts_relaxed": {"by the learned potential": 32, "by DFT, until clearly higher": 3}, "in_PBE0-D3(BJ)": {"bonds_to_the_centre": [{"ligand": "Cl", "count": 1, "distances_Å": {"Ge–Cl": 2.119}, "bond_order": 0.89, "relaxed_force_constant_N_per_m": 268, "ligand's_intrinsic_charge_e": -0.28}, {"ligand": "Cl", "count": 1, "distances_Å": {"Ge–Cl": 2.14}, "bond_order": 0.83, "relaxed_force_constant_N_per_m": 244, "ligand's_intrinsic_charge_e": -0.32}, {"ligand": "OiPr", "count": 2, "distances_Å": {"Ge–O": 1.742}, "bond_order": 0.8, "relaxed_force_constant_N_per_m": 413, "ligand's_intrinsic_charge_e": -0.38}], "angles_degrees": {"Cl–Ge–Cl": [109], "Cl–Ge–O": [106, 109, 111, 113], "O–Ge–O": [109]}, "centre's_charge_e": {"intrinsic": 1.35, "Bader": 2.25}, "dipole_moment_D": 2.46, "highest_filled_level_eV": -8.43, "orbital_gap_eV": 7.32, "zero_point_energy_kJ_per_mol": 525.4, "entropy_at_298_K_J_per_mol_K": 527, "strongest_harmonic_infrared_bands_[cm⁻¹,km/mol]": [[880, 69], [1003, 327], [1138, 117], [1149, 99], [3140, 85]], "atoms_Å": "Ge 0.000 0.000 0.000; Cl -0.180 0.975 -1.872; Cl -0.801 1.268 1.526; C 3.758 -0.292 1.442; C 2.533 0.512 1.070; C 2.862 1.695 0.186; O 1.646 -0.398 0.408; H 4.253 -0.663 0.543; H 3.484 -1.144 2.064; H 4.464 0.329 1.996; H 2.045 0.870 1.984; H 3.577 2.352 0.685; H 3.299 1.356 -0.755; H 1.973 2.286 -0.041; C 0.111 -3.468 0.714; C -0.919 -2.390 0.969; C -2.324 -2.932 1.092; O -0.919 -1.463 -0.132; H 1.107 -3.035 0.617; H 0.121 -4.187 1.536; H -0.129 -4.001 -0.209; H -0.663 -1.857 1.894; H -2.385 -3.647 1.915; H -2.610 -3.439 0.169; H -3.033 -2.125 1.278"}}, {"species": "GeCl2(OiPr)", "name": "dichloro(isopropoxo)germanium", "formula": "C3H7Cl2GeO", "spin": "doublet", "⟨S²⟩_in_ωB97M-V": 0.754, "starts_relaxed": {"by the learned potential": 32, "by DFT, until clearly higher": 3}, "in_PBE0-D3(BJ)": {"bonds_to_the_centre": [{"ligand": "Cl", "count": 1, "distances_Å": {"Ge–Cl": 2.174}, "bond_order": 0.9, "relaxed_force_constant_N_per_m": 206, "ligand's_intrinsic_charge_e": -0.3}, {"ligand": "Cl", "count": 1, "distances_Å": {"Ge–Cl": 2.153}, "bond_order": 0.95, "relaxed_force_constant_N_per_m": 224, "ligand's_intrinsic_charge_e": -0.27}, {"ligand": "OiPr", "count": 1, "distances_Å": {"Ge–O": 1.763}, "bond_order": 0.9, "relaxed_force_constant_N_per_m": 355, "ligand's_intrinsic_charge_e": -0.33}], "angles_degrees": {"Cl–Ge–Cl": [110], "Cl–Ge–O": [104, 109]}, "centre's_charge_e": {"intrinsic": 0.9, "Bader": 1.58}, "centre's_intrinsic_spin_population": 0.57, "dipole_moment_D": 2.74, "highest_filled_level_eV": -7.07, "orbital_gap_eV": 2.99, "zero_point_energy_kJ_per_mol": 264.3, "entropy_at_298_K_J_per_mol_K": 431, "strongest_harmonic_infrared_bands_[cm⁻¹,km/mol]": [[402, 44], [423, 61], [986, 100], [1141, 103], [3141, 46]], "atoms_Å": "Ge 0.000 0.000 0.000; Cl -0.584 -1.027 -1.825; Cl -0.561 2.074 -0.126; C 0.058 -2.760 1.898; C -1.207 -2.038 1.482; C -2.312 -2.170 2.506; O -0.963 -0.636 1.333; H 0.441 -2.346 2.832; H 0.834 -2.667 1.133; H -0.138 -3.824 2.043; H -1.554 -2.438 0.523; H -1.987 -1.768 3.468; H -3.199 -1.625 2.185; H -2.577 -3.221 2.639"}}, {"species": "OiPr", "name": "isopropoxyl radical", "formula": "C3H7O", "smiles": "CC(C)[O]", "spin": "doublet", "⟨S²⟩_in_ωB97M-V": 0.754}], "run_times": ["search over shapes, conformers and spins, with the learned potential OrbMol-v2, 3 runs (11 to 25 atoms): 14 to 192 s each on 4 vCPUs (AMD EPYC).", "PBE0-D3(BJ) relaxations and vibrations, in the DFT code (25 atoms): 304 s on 16 vCPUs (AMD EPYC).", "single points in four functionals, with PBE0's charges and bond orders, in the DFT code (25 atoms): 85 s on 16 vCPUs (AMD EPYC).", "PBE0-D3(BJ) relaxations and vibrations, in the DFT code (14 atoms): 363 s on 8 vCPUs (AMD EPYC).", "single points in four functionals, with PBE0's charges and bond orders, in the DFT code (14 atoms): 71 s on 8 vCPUs (AMD EPYC).", "PBE0-D3(BJ) relaxations and vibrations, in the DFT code (11 atoms): 35 s on 4 vCPUs (AMD EPYC).", "single points in four functionals, with PBE0's charges and bond orders, in the DFT code (11 atoms): 49 s on 4 vCPUs (AMD EPYC).", "CCSD(T) in a triple-zeta basis, and MP2 in a quadruple-zeta one, in the DFT code (25 atoms): 38 s on one H200.", "CCSD(T) in a triple-zeta basis, and MP2 in a quadruple-zeta one, in the DFT code, in which at least one calculation stopped for want of memory (14 atoms): 53 s on 16 vCPUs (AMD EPYC).", "CCSD(T) in a triple-zeta basis, and MP2 in a quadruple-zeta one, in the DFT code (14 atoms): 524 s on 32 vCPUs (AMD EPYC).", "CCSD(T) in a triple-zeta basis, and MP2 in a quadruple-zeta one, in the DFT code (11 atoms): 95 s on 8 vCPUs (AMD EPYC).", "PBE0-D3(BJ) single points of the two unrelaxed fragments, in the DFT code (14 atoms): 9 s on 8 vCPUs (AMD EPYC)."]}